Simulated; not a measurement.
{"formula": "LiU3O8", "space_group": "Amm2", "property": "lattice thermal conductivity", "of": {"temperature_K": 300}, "method": {"name": "the phonons' Boltzmann equation with three-phonon, four-phonon and isotope scattering but none by spins, and wave-like tunnelling between branches, on forces from r²SCAN+U", "program": "The DFT code, phono3py 4.13 and FourPhonon 1.3, with our own scripts for the force constants", "known_error": "In our test of r²SCAN near 300 K on 44 crystals that are bonded in three dimensions, it lay typically 13% above single crystals' measured values and 50% above polycrystals', and one in ten was off by a factor of 2. None of those was a metal or a magnet, or held hydrogen."}, "notes": ["The crystal is taken as perfectly ordered, and any mixing of its elements on one kind of site, as in a solid solution, would usually lower the conductivity, and greatly if their masses differ widely.", "The conductivity is a mean over directions, for the perfect lattice as it is at 0 K, whether or not that survives to this temperature.", "The force constants were fitted to the forces in 58 randomly displaced supercells, with Born charges found by perturbation theory with PBEsol+U, on the crystal as relaxed in that, with a U of 4 eV on uranium.", "The forces are those of the antiferromagnetic state that was calculated, at 0 K. Heat that the spins carry is left out, and so is their scattering of phonons. That scattering would lower the lattice's part, above all where the spins are disordered. In our test at 300 K, MnF₂, MnO and MnTe, and NiO and Fe₂O₃ with a U, came out at 0.7 to 1.4 times their measured conductivities, but Cr₂O₃ at 3.4 times.", "The strongest bonds set the cubic forces' share, which says little of a loosely held atom.", "The carriers' medians are weighted by the heat that each mode carries, and that of the free path needn't be the product of the other two. These medians follow whichever modes still carry the heat, so more scattering can raise them.", "The carriers' speed along a direction is only its part that way, and the figures that name no direction are of the mean.", "Branches are counted from the lowest at each wavevector.", "The phonons' mesh has 770 wavevectors, and a listed mode's share of the heat is that of all its equivalent wavevectors together. The modes nearest Γ also stand for the longer waves that the mesh misses, so their shares, and those of the lowest frequencies, depend on the mesh.", "Tunnelling between branches is in the conductivity, and is left out of the shares of the heat and of the medians.", "An element's sites are numbered in the order in which the structure lists them.", "The heat capacity and the diffusivity too are the vibrations' alone.", "Wavevectors q are in the reciprocal axes of the conventional cell. After ≡ comes the shortest equivalent one.", "The vibrations are calculated without spin–orbit coupling, which can shift them with such heavy atoms.", "The remaining notes are on the crystal's structure and ground state.", "The ground state's moments on uranium are the spins alone, without the orbital moments that spin–orbit coupling brings. The real moments on uranium, and their order, may be quite different, or they may vanish.", "In our tests on UO₂, CeO₂ and CeF₃, the gap in r²SCAN+U was about 1 to 3 eV too narrow (against the measured gaps in Chen and Kaltsoyannis, J. Phys. Chem. C 126, 11426, 2022; Lukens et al., Chemical Science, 2023; and Itoh et al., Journal of Luminescence, 2009).", "With spin–orbit coupling a gap in r²SCAN+U is usually too narrow, so it needn't be nearer the real one than the gap without.", "r²SCAN+U can choose the wrong magnetic order, or give one to a crystal that really has none."], "structure": {"cell": {"a": 4.208, "b": 11.951, "c": 6.843}, "sites": [["Li", "2a", 0, 0, 0], ["U", "2b", 0.5, 0, 0.3531], ["U", "4e", 0.5, 0.1786, 0.8751], ["O", "2a", 0, 0, 0.3031], ["O", "2b", 0.5, 0, 0.961], ["O", "4d", 0, 0.1587, 0.888], ["O", "4e", 0.5, 0.1261, 0.5761], ["O", "4e", 0.5, 0.1673, 0.2026]], "relaxed_in": "r²SCAN+U (U = 1 eV on uranium)", "starting_structure": "a calculated one from the Materials Project"}, "values": {"conductivity_W_per_m_K": 5.9, "conductivity_by_axis_W_per_m_K": {"a": 10, "b": 3.6, "c": 4.0}, "isotopically_pure_conductivity_W_per_m_K": 5.9, "conductivity_in_100_nm_grains_W_per_m_K": 4.3, "conductivity_by_axis_within_one_100_nm_grain_W_per_m_K": {"a": 7.5, "b": 2.5, "c": 2.9}, "frequency_below_which_heat_is_carried_in_100_nm_grains_cm-1": {"50%": 75, "90%": 210}, "percent_of_heat_by_the_lowest_three_branches_in_100_nm_grains": 58, "lattice_thermal_diffusivity_mm2_per_s": 2.5, "isochoric_heat_capacity_MJ_per_m3_K": 2.37, "heat_carriers": {"median_free_path_nm": 33, "median_speed_km_per_s": 2.8, "median_lifetime_ps": 7.9, "percent_of_heat_capacity_that_carries_half_the_heat": 1.2}, "heat_carriers_along_the_best_direction": {"median_speed_km_per_s": 3.6, "median_lifetime_ps": 7.3, "percent_of_heat_capacity_that_carries_half_the_heat": 0.69}, "heat_carriers_along_the_worst_direction": {"median_speed_km_per_s": 1.9, "median_lifetime_ps": 10, "percent_of_heat_capacity_that_carries_half_the_heat": 0.37}, "frequency_below_which_heat_is_carried_cm-1": {"50%": 64, "90%": 159}, "percent_of_heat_by_frequency_cm-1": {"0 to 50": 30, "50 to 100": 48, "100 to 150": 12, "150 to 200": 3, "200 to 250": 2, "250 to 300": 1, "over 300": 5}, "percent_of_heat_by_branch": {"1": 23, "2": 32, "3": 14, "4": 5, "5": 7, "6": 5, "7 to 36": 14}, "modes_that_carry_the_most_heat": [{"branch": 2, "at": "q = (1/11, 0, 0)", "equivalent_wavevectors": 2, "frequency_cm-1": 17, "speed_km_per_s": 2.4, "lifetime_ps": 210, "percent_of_heat": 2.8}, {"branch": 1, "at": "q = (0, 1/5, 0)", "equivalent_wavevectors": 2, "frequency_cm-1": 11, "speed_km_per_s": 1.9, "lifetime_ps": 410, "percent_of_heat": 2.5}, {"branch": 1, "at": "q = (1/11, 0, 0)", "equivalent_wavevectors": 2, "frequency_cm-1": 15, "speed_km_per_s": 2.1, "lifetime_ps": 230, "percent_of_heat": 2.3}, {"branch": 1, "at": "q = (0, 0, 1/7)", "equivalent_wavevectors": 2, "frequency_cm-1": 14, "speed_km_per_s": 2.0, "lifetime_ps": 240, "percent_of_heat": 2.2}, {"branch": 1, "at": "q = (0, 1/5, 1/7)", "equivalent_wavevectors": 4, "frequency_cm-1": 18, "speed_km_per_s": 1.9, "lifetime_ps": 150, "percent_of_heat": 2.1}, {"branch": 3, "at": "q = (1/11, 1/5, 0)", "equivalent_wavevectors": 4, "frequency_cm-1": 54, "speed_km_per_s": 6.5, "lifetime_ps": 12, "percent_of_heat": 1.9}, {"branch": 3, "at": "q = (1/11, 0, 0)", "equivalent_wavevectors": 2, "frequency_cm-1": 52, "speed_km_per_s": 6.8, "lifetime_ps": 15, "percent_of_heat": 1.6}, {"branch": 2, "at": "q = (1/11, 1/5, 2/7)", "equivalent_wavevectors": 8, "frequency_cm-1": 57, "speed_km_per_s": 5.2, "lifetime_ps": 11, "percent_of_heat": 1.6}], "heat_capacity_weighted_anharmonic_linewidth_percent_of_frequency": 3.1, "cubic_forces_at_classical_thermal_displacements_percent_of_harmonic": 14, "four_phonon_percent_of_heat_carrying_phonons_scattering": 7, "tunnelling_percent_of_conductivity": 7}, "ground_state": {"method": "r²SCAN+U", "program": "dft", "energy_above_hull_meV_per_atom": 2, "magnetic_order": "antiferromagnetic"}, "notes_on_the_results": {"notes": ["The conductivity would be 7% higher without four-phonon scattering, and 1% lower in the relaxation-time approximation.", "Our own correction for the longest sound waves, which phono3py's mesh samples poorly, gives 10% of the conductivity.", "The grains' walls are taken to scatter every phonon. The conductivity in grains includes 0.41 W/(m K) of tunnelling, which was calculated again with the walls' scattering added to the modes' widths. The values by axis within one grain include tunnelling.", "Tunnelling isn't calculated again for the mean values without four-phonon scattering and with one isotope of each element, but is held at 0.41 W/(m K).", "By the fitted force constants, the lowest optical mode at Γ is 84 cm⁻¹, moving the atoms mostly along a, with 95% of its kinetic energy on U (64% on U1 and 32% on U2); and the lowest mode of the waves that double the cell, at the zone-boundary point q = (0, 0, 1) ≡ (0, 1, 0), is 43 cm⁻¹, moving the atoms mostly along a, with 87% of its kinetic energy on U (45% on U2 and 43% on U1) and 12% on O. A mode can be low because its atoms are heavy, so these shares needn't show which atom is held most loosely.", "A separate calculation of its harmonic spectrum, by frozen waves, found no imaginary mode at its own wavevectors."]}, "run_times": {"this_property": ["Drawing of randomly displaced supercells: 2 s on 4 vCPUs (AMD EPYC).", "r²SCAN+U single point, 62 runs (spin-polarised): from 55 s (72 atoms, 2 k-points) to 11 min (120 atoms, 4 k-points) on 16 vCPUs, summing to 4.2 h.", "PBEsol+U single point, 4 runs (24 atoms, spin-polarised): from 62 s (3×3×3 k-mesh, light settings) to 93 s (36 k-points) on 4 vCPUs (Intel Xeon), summing to 4.8 min.", "PBEsol+U single point (24 atoms, 144 k-points, spin-polarised): 38 s on 16 vCPUs (AMD EPYC).", "PBEsol+U search for the lowest filling of the orbitals, 2 runs (24 atoms, 12 k-points, spin-polarised, light settings): 39 s to 2.1 min each on 4 vCPUs (Intel Xeon).", "PBEsol+U relaxation (24 atoms, 36 k-points, spin-polarised, 8 steps): 1.9 min on 16 vCPUs (Intel Xeon).", "PBEsol+U single point with band energies, 2 runs (24 atoms, 144 k-points, spin-polarised): 30 s (bands at 15 k-points) and 1.8 min (bands at 53 k-points) on 16 vCPUs.", "PBEsol+U DFPT permittivity and Born charges with their ground state (24 atoms, 48 k-points, 4×4×4 k-mesh for the field's response in a reduced basis, spin-polarised): 4.1 min on 16 vCPUs (AMD EPYC).", "phono3py and FourPhonon, phonon Boltzmann transport with three-phonon scattering and randomly sampled four-phonon processes, after a fit of force constants to given forces (12 atoms, 770 three-phonon q-points): 4.9 min on 16 vCPUs (Intel Xeon).", "Together these used 71 vCPU-hours."]}}